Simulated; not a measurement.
{"formula": "MgPd4Zn2Sn", "space_group": "P4/mmm", "property": "electric field gradients and quadrupole couplings", "method": {"name": "r²SCAN", "program": "our DFT code", "known_error": "In our tests on 74 crystals, 83 quadrupole couplings of various elements lay typically 10% from the measured ones, and within 25% four times in five, though small ones can be far off."}, "notes": ["The gradients are for atoms at rest. Vzz is the tensor's principal value of largest size. A coupling is the size of eQVzz/h, for the isotope's tabulated quadrupole moment Q (Stone, IAEA, INDC(NDS)-0833, 2021). A site's number counts its element's sites in the structure's order.", "Spin–orbit coupling is left out, which can move the gradients at and beside Sn. In our tests it moved some heavy elements' by next to nothing, and Bi's in Bi₂Se₃ by over half.", "The gradient at Pd is what is left of large parts that cancel. In our repeats of gradients over 0.3 × 10²¹ V/m² that passed our other checks, our DFT code's and VASP's sizes differed by over a quarter at 3 of 36 sites of Pd and 12 of 55 of Pt."], "caution": "Some of these results are doubtful; see the notes after them.", "values": {"sites": {"Mg": {"Vzz_1e21_V_per_m2": 0.06, "asymmetry": 0.0, "isotope": "25Mg", "quadrupole_coupling_size_MHz": 0.299, "highest_NQR_line_MHz": 0.09}, "Pd": {"Vzz_1e21_V_per_m2": 1.41, "asymmetry": 0.31, "isotope": "105Pd", "quadrupole_coupling_size_MHz": 22.5, "highest_NQR_line_MHz": 6.63}, "Zn1": {"Vzz_1e21_V_per_m2": -1.26, "asymmetry": 0.0, "Vzz_axis": "along c", "isotope": "67Zn", "quadrupole_coupling_size_MHz": 3.71, "highest_NQR_line_MHz": 1.11}, "Zn2": {"Vzz_1e21_V_per_m2": 1.94, "asymmetry": 0.0, "Vzz_axis": "along c", "isotope": "67Zn", "quadrupole_coupling_size_MHz": 5.71, "highest_NQR_line_MHz": 1.71}, "Sn": {"Vzz_1e21_V_per_m2": 1.29, "asymmetry": 0.0}}}, "structure": {"cell": {"a": 4.464, "c": 6.161}, "sites": [["Mg", "1a", 0, 0, 0], ["Pd", "4i", 0, 0.5, 0.2497], ["Zn", "1b", 0, 0, 0.5], ["Zn", "1c", 0.5, 0.5, 0], ["Sn", "1d", 0.5, 0.5, 0.5]], "relaxed_in": "r²SCAN", "starting_structure": "a calculated one from the Open Quantum Materials Database"}, "ground_state": {"method": "r²SCAN", "program": "our DFT code", "energy_above_hull_meV_per_atom": 59, "magnetic_order": "none"}, "notes_on_the_results": {"notes": ["At Mg, Pd and Sn, a coarser mesh of k-points may change the gradient by up to a quarter, or by 0.04 × 10²¹ V/m² where it is small."]}, "run_times": {"this_property": ["Our DFT code, r²SCAN single point with electric field gradients (8 atoms, 3,042 k-points): 17 s on 16 vCPUs (AMD EPYC).", "Our DFT code, r²SCAN single point with electric field gradients (8 atoms, 1,400 k-points): 27 s on 4 vCPUs (AMD EPYC).", "Together these used 6.3 vCPU-minutes."]}}